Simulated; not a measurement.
{"material": "amorphous Ge₁₇Ag₅Se₅₀S₂₈", "nominal_atomic_percent": {"Ag": 5.0, "Ge": 17.0, "S": 28.0, "Se": 50.0}, "how_its_cells_were_made": "The learned potential PET-MAD-S 1.6 cooled 6 melts of about 100 atoms (starting temperature 1100 to 1300 K) at 13 to 15 K/ps, under 1 GPa and with its pressure corrected to DFT's, to 45% of their starting temperature, and then to 300 K in a few ps. VASP, in r²SCAN+rVV10 without spin, then relaxed each glass's atoms and volume at 0 K. The melts were cooled under a load, which was chosen to bring six trial glasses near their measured densities. So fast a quench leaves more disorder than a real glass has, and the composition may really crystallise or unmix.", "cell": "Number 4 of 6. One cell's values scatter about the glass's.", "atoms_in_the_cell": {"Ag": 6, "Ge": 17, "S": 28, "Se": 50}, "structure": {"method": "A learned potential's quench, last relaxed in r²SCAN+rVV10 by our DFT code.", "cubic_cell_side_angstrom": 14.033, "positions_angstrom": {"Ag": [[5.4, 10.15, 11.75], [7.74, 1.55, 9.11], [1.13, 9.49, 1.33], [1.27, 12.31, 2.24], [4.12, 7.13, 13.68], [9.52, 7.61, 7.47]], "Ge": [[2.29, 6.89, 8.59], [12.4, 3.23, 2.68], [6.89, 8.9, 0.58], [8.79, 10.78, 8.8], [6.25, 12.08, 9.48], [10.07, 4.28, 0.15], [13.37, 1.5, 10.71], [1.23, 3.79, 0.66], [6.92, 4.74, 7.65], [11.83, 8.15, 4.23], [6.57, 3.98, 13.08], [10.84, 13.38, 7.71], [10.8, 0.13, 4.1], [0.6, 12.35, 12.52], [0.86, 8.82, 10.26], [11.24, 10.75, 2.79], [12.91, 5.16, 5.61]], "S": [[11.52, 5.08, 1.76], [10.97, 10.08, 4.93], [8.36, 12.24, 10.44], [1.61, 4.84, 7.93], [0.94, 8.57, 8.02], [8.72, 13.41, 3.93], [10.02, 7.05, 5.09], [10.53, 2.16, 3.15], [7.66, 6.55, 8.63], [4.58, 4.87, 12.96], [5.21, 2.09, 9.67], [13.84, 3.54, 4.37], [13.67, 7.15, 4.9], [12.27, 8.85, 2.13], [2.53, 7.4, 10.81], [6.13, 5.28, 5.57], [2.77, 9.21, 4.66], [13.83, 11.37, 0.24], [12.87, 8.43, 12.86], [10.84, 5.53, 12.53], [11.66, 2.11, 9.38], [11.54, 0.76, 6.12], [9.56, 10.98, 1.34], [10.4, 9.3, 9.24], [8.32, 3.13, 7.29], [6.19, 13.53, 7.71], [4.71, 12.31, 10.91], [3.16, 9.42, 13.75]], "Se": [[8.07, 1.15, 5.34], [2.36, 0.36, 1.16], [10.5, 2.06, 13.44], [4.6, 7.18, 8.28], [4.57, 13.85, 2.18], [1.45, 1.03, 9.68], [13.43, 4.86, 7.92], [7.99, 3.72, 11.15], [4.1, 0.25, 4.37], [9.1, 12.04, 6.84], [13.01, 7.54, 10.87], [3.27, 5.34, 3.31], [4.37, 0.61, 8.2], [1.33, 11.13, 10.55], [6.18, 11.19, 0.64], [13.59, 3.68, 11.66], [1.47, 13.15, 6.5], [3.1, 3.33, 2.08], [12.29, 12.9, 2.7], [2.49, 6.9, 1.71], [4.85, 2.51, 4.8], [4.89, 4.15, 8.9], [4.11, 10.4, 5.9], [0.34, 5.98, 1.19], [12.72, 13.73, 12.1], [1.8, 3.7, 12.38], [6.01, 7.76, 2.49], [1.01, 10.36, 3.9], [4.02, 10.55, 1.37], [6.94, 2.48, 3.78], [6.31, 7.91, 12.56], [7.89, 4.84, 0.87], [7.3, 0.29, 12.95], [5.62, 1.84, 13.51], [5.82, 11.06, 4.37], [0.78, 1.1, 7.39], [2.57, 13.73, 12.93], [10.55, 4.91, 5.4], [9.8, 9.03, 11.43], [6.65, 9.88, 8.56], [13.62, 11.62, 6.6], [10.11, 0.5, 9.75], [13.62, 2.1, 1.01], [7.14, 9.18, 4.01], [11.57, 10.2, 12.43], [9.12, 5.76, 11.07], [12.67, 12.21, 8.64], [8.96, 0.7, 0.52], [5.15, 7.23, 6.0], [9.26, 8.87, 0.7]]}}, "density": {"method": "The volume that VASP's r²SCAN+rVV10 gave after the learned potential's quench.", "known_error": "It was about 4% under the measured density in 32 chalcogenide glasses and films.", "g_per_cm3": 4.04}, "thermal_conductivity": {"method": "Calculated by the harmonic theory of Allen and Feldman, in r²SCAN+rVV10 without spin, by our plane-wave PAW DFT code. That relaxed the cell's atoms again at its volume, to 0.003 eV/Å, and found its force constants by perturbation theory, at 420 eV and Γ. They were interpolated to 4×4×4 wavevectors. The long-ranged forces of the Born charges are left out in this cell, where the filled and empty levels at that k-point, which may be a defect's, lie within 0.5 eV, and the levels there are smeared by 0.05 eV. A mode's diffusivity sums its couplings to the others by the heat flux, and we gave that sum's delta function a Gaussian's standard deviation of 0.44 meV, which is four spacings of the lower half of the modes. The modes have Bose–Einstein statistics, and the structure is frozen at every temperature. Anharmonicity, the long free paths of sound waves, any electrons' heat and a film's interfaces are left out.", "known_error": "It usually reads low, and it failed its check on changes. For about 35 chalcogenide glasses and films at room temperature, it gave a median of about 0.75 of the measured value, and 0.6 to 1.15 for eight in ten. Most bulk selenides read about 0.7, as did Ge₂Sb₂Te₅, the best-measured film, while one laboratory's films and two Te-rich glasses mostly read high. It followed the changes among bulk Ge–Ga–Se glasses, but among like tellurides it did worse than assuming none. Other temperatures are unchecked, and many such glasses soften or crystallise below 600 K.", "at_300_k_w_per_m_k": 0.151, "along_x_y_and_z_at_300_k_w_per_m_k": [0.167, 0.154, 0.132], "by_temperature_w_per_m_k": {"100 K": 0.137, "150 K": 0.145, "200 K": 0.148, "250 K": 0.15, "300 K": 0.151, "400 K": 0.152, "500 K": 0.152, "600 K": 0.153}}, "run_times": ["r²SCAN+rVV10 relaxation, perturbation theory and Allen–Feldman sums in our DFT code (101 atoms): 2,997 s on 16 vCPUs (AMD EPYC)."]}